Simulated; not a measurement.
{"formula": "HgCd4Se5", "space_group": "R3m", "property": "vacancy", "of": {"defect": "Hg vacancy", "charge": 0}, "method": {"name": "r²SCAN+rVV10 supercell, relaxed in a fixed cell", "program": "dft", "known_error": "In 25 pure metals the vacancy's energy was 0.3 eV from the measured one on average and up to 1.1 eV off, and five vacancies other than O's in compounds with a gap were 0.2 to 1.1 eV too low; no alloy or metallic compound was checked, and of magnetic compounds only two oxides, whose O vacancies were 0.3 and 0.9 eV too high."}, "notes": ["It is in a supercell of 70 atoms that repeats every 11.4 Å.", "In the compound the chemical potential of Hg is at most its element's, and wherever it is lower, the vacancy costs less by as much.", "Only the neutral defect was calculated, though in a crystal with a gap a charged one may cost less.", "The values leave out spin–orbit coupling."], "caution": "Some of these results are doubtful; see the notes after them.", "values": {"formation_energy_with_its_atom_put_in_its_element_eV": 2.04, "element_as": "solid Hg (space group R-3m)", "change_of_net_moment_muB": 0.0}, "structure": {"cell": {"a": 4.322, "c": 52.879}, "sites": [["Hg", "3a", 0, 0, 0], ["Cd", "3a", 0, 0, 0.1997], ["Cd", "3a", 0, 0, 0.4], ["Cd", "3a", 0, 0, 0.5995], ["Cd", "3a", 0, 0, 0.7999], ["Se", "3a", 0, 0, 0.0503], ["Se", "3a", 0, 0, 0.2497], ["Se", "3a", 0, 0, 0.45], ["Se", "3a", 0, 0, 0.6494], ["Se", "3a", 0, 0, 0.8499]], "relaxed_in": "r²SCAN+rVV10", "starting_structure": "a calculated one from the Alexandria database"}, "ground_state": {"method": "r²SCAN+rVV10", "program": "dft", "energy_above_hull_meV_per_atom": 7, "magnetic_order": "none"}, "notes_on_the_results": {"notes": ["With no atom moved, it would take 2.74 eV in a run without spin, and perhaps far less with spin.", "Relaxing moves the nearest atoms: 4 Se by 0.28 to 0.73 Å inwards. The distances that shorten by 0.4 Å or more, to under 3.6 Å, are 1 Se–Se from 4.32 to 2.40 Å and 2 Se–Se from 4.32 to 3.56 Å. Further out, 2 Hg move by 0.7 to 0.8 Å.", "The crystal's gap in r²SCAN+rVV10 is 0.48 eV, and the vacancy leaves no level deep in it, and no free electrons or holes.", "A learned potential (PET-OMat) gave DFT its first guess, and found no other low minimum by pushing the atoms around this vacancy. Two further starting structures for DFT had a new bond between two of the vacancy's anions. One of those gave the lowest form. Also relaxed: the same site from its first guess, 0.04 eV higher (its largest move is Se's 0.35 Å); the same site from a starting structure with bonded anions, 0.39 eV higher (its largest move is Se's 1.10 Å and its shortest new contact is Se–Se at 2.40 Å).", "The remaining notes are on the crystal's structure and ground state.", "In r²SCAN+rVV10, a gap as narrow as this crystal's is often half the real one, or less."]}, "run_times": {"this_property": ["The learned potential PET-OMat, relaxations of a supercell with a vacancy (69 atoms, 1 defect position): 43 s on 16 vCPUs (AMD EPYC).", "r²SCAN+rVV10 relaxation in a fixed cell, 5 runs (8 k-points): from 1.7 min (69 atoms, 5 steps) to 2.9 min (69 atoms, 9 steps) on 16 vCPUs (AMD EPYC), summing to 11 min.", "r²SCAN+rVV10 single point, 12 runs: from 19 s (10 atoms, 168 k-points) to 4.2 min (69 atoms, 24 k-points) on 16 vCPUs (AMD EPYC), summing to 26 min.", "r²SCAN+rVV10 single point (10 atoms, 56 k-points): 25 s on 4 vCPUs (AMD EPYC).", "Together these used 10 vCPU-hours.", "Its runs, timed or not, include those on the perfect crystal, but not any shared ones behind its element's energy."]}}